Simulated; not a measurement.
{"formula": "La3Co2In4", "space_group": "P-6", "property": "Bader charges", "method": {"name": "r²SCAN, with Bader's analysis of the density", "program": "our DFT code", "known_error": "In our tests on over 100 crystals, our DFT code's and VASP's mean charges of an element differed by 0.01 e in the median, and by about 0.3 e at most, in perchlorates, where our DFT code's match a calculation with all the electrons."}, "notes": ["Sites are numbered by element in the order of the structure's list, and are given only where an element's atoms differ by 0.05 e or more.", "A Bader charge is not an oxidation state: in a salt it's usually smaller, and in an alloy it also counts how the atoms share the space.", "Our own script averages the atoms' charges, and gives any maximum of the density on a bond between two like atoms of a non-metal or metalloid to those atoms.", "Electrons between the atoms, as in an electride, count as an atom's unless the density has a maximum there.", "The remaining notes are on the crystal's structure and ground state.", "r²SCAN puts the magnetic metals Cr, Fe and Co too low in energy beside many of their compounds, so one that has been made can seem unstable, most of all where that element is among its competing phases.", "r²SCAN can give a metal moments that are too large, or that the real one lacks, and can choose the wrong order."], "caution": "The crystal's structure or ground state is in some doubt; see the notes after the results.", "values": {"mean_charges_e": {"La": 1.25, "Co": -0.8, "In": -0.54}, "charges_of_unlike_sites_e": {"Co1": -0.51, "Co2": -1.1, "In1": -0.88, "In2": -0.42}, "mean_basin_volumes_Å3": {"La": 23.8, "Co": 20.2, "In": 27.7}}, "structure": {"cell": {"a": 8.066, "c": 3.951}, "sites": [["La", "3j", 0.0315, 0.427, 0], ["Co", "1a", 0, 0, 0], ["Co", "1d", "1/3", "2/3", 0.5], ["In", "1f", "2/3", "1/3", 0.5], ["In", "3k", 0.2428, 0.2444, 0.5]], "relaxed_in": "r²SCAN", "starting_structure": "a guess, made by putting other elements into another crystal's structure, and relaxing or resizing it with learned potentials"}, "ground_state": {"method": "r²SCAN", "program": "our DFT code", "energy_above_hull_meV_per_atom": 144, "magnetic_order": "antiferromagnetic"}, "notes_on_the_results": {"notes": ["The remaining notes are on the crystal's structure and ground state.", "In its magnetic order, a distortion shifts atoms by up to 0.02 Å, which is averaged out in the structure that is given."]}, "run_times": {"this_property": ["Our DFT code, r²SCAN single point with Bader charges (18 atoms, 198 k-points, spin-polarised): 4.0 min on 16 vCPUs (Intel Xeon)."]}}